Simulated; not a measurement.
{"formula": "Y8Ge3Se3S", "space_group": "R-3m", "property": "Bader charges", "method": {"name": "r²SCAN+rVV10, with Bader's analysis of the density", "program": "our DFT code", "known_error": "In our tests on over 100 crystals, our DFT code's and VASP's mean charges of an element differed by 0.01 e in the median, and by about 0.3 e at most, in perchlorates, where our DFT code's match a calculation with all the electrons."}, "notes": ["Sites are numbered by element in the order of the structure's list, and are given only where an element's atoms differ by 0.05 e or more.", "A Bader charge is not an oxidation state: in a salt it's usually smaller, and in an alloy it also counts how the atoms share the space.", "Our own script averages the atoms' charges, and gives any maximum of the density on a bond between two like atoms of a non-metal or metalloid to those atoms.", "Electrons between the atoms, as in an electride, count as an atom's unless the density has a maximum there."], "structure": {"cell": {"a": 8.154, "c": 19.827}, "sites": [["Y", "6c", 0, 0, 0.2461], ["Y", "18h", 0.1654, 0.8346, 0.087], ["Ge", "9d", 0.5, 0, 0.5], ["Se", "9e", 0.5, 0, 0], ["S", "3b", 0, 0, 0.5]], "relaxed_in": "r²SCAN+rVV10", "starting_structure": "a calculated one from the Alexandria database"}, "values": {"mean_charges_e": {"Y": 1.61, "Ge": -2.19, "Se": -1.56, "S": -1.59}, "charges_of_unlike_sites_e": {"Y1": 1.73, "Y2": 1.57}, "mean_basin_volumes_Å3": {"Y": 18.7, "Ge": 34.8, "Se": 32.7, "S": 28.6}}, "ground_state": {"method": "r²SCAN+rVV10", "program": "our DFT code", "energy_above_hull_meV_per_atom": 68, "magnetic_order": "none"}, "run_times": {"this_property": ["Our DFT code, r²SCAN+rVV10 single point with Bader charges (15 atoms, 6×6×6 k-mesh): 28 s on 16 vCPUs (Intel Xeon)."]}}